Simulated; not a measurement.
{"formula": "Tl2O", "space_group": "R-3m", "property": "relaxed structure and ground state", "method": {"name": "HSEsol", "program": "dft", "in_general": "The crystal is relaxed with density functional theory in a plane-wave PAW code, using HSEsol, a hybrid of PBEsol with a quarter of exact exchange at short range, with spin. DFT starts from a learned potential's guess (PET-MAD or PET-OMat) where that lies near the starting structure, and from the starting structure too where the guess goes far. A few collinear magnetic orders are tried wherever a moment survives, and the relaxation keeps the starting symmetry unless such an order lowers it. All this is at 0 K, for perfectly ordered crystals, without zero-point energy, spin–orbit coupling, a Hubbard U or long-range dispersion forces. Here r²SCAN relaxes each crystal first and searches its magnetic orders. HSEsol then relaxes it again on a coarser k-mesh, and its energy is corrected to the usual mesh by the change that r²SCAN shows between the two. In HSE06, where we tested it, that leaves an error of about 2 meV per atom in an insulator, and up to 20 in a metal. Where both functionals give a crystal no moments and a gap of over 0.15 eV, and r²SCAN shows that the coarser mesh displaces its structure, that is corrected in the same way.", "caveats": ["Spin–orbit coupling, which is left out, may narrow or close this gap. In our tests on 202 insulators with thallium, pooled over methods from PBE and r²SCAN to hybrids and G₀W₀, it took 0.15 eV off the gap in the median, and up to 1.0.", "HSEsol keeps HSE06's screening length, which HSE06's authors chose partly by its agreement with 13 solids' measured band gaps, and this crystal may have been among them."]}, "structure": {"cell": {"a": 3.476, "c": 38.524}, "sites": [["Tl", "6c", 0, 0, 0.1221], ["Tl", "6c", 0, 0, 0.2891], ["O", "6c", 0, 0, 0.4165]], "relaxed_in": "HSEsol", "starting_structure": "a measured one from the Crystallography Open Database", "before_relaxation": {"space_group": "R-3m", "cell": {"a": 3.516, "c": 37.84}, "sites": [["Tl", "6c", 0, 0, 0.123], ["Tl", "6c", 0, 0, 0.29], ["O", "6c", 0, 0, 0.417]]}}, "values": {"volume_Å3_per_atom": 22.39, "density_g_per_cm3": 10.5, "formation_energy_eV_per_atom": -0.494, "band_gap_eV": 0.92, "least_direct_gap_eV": 1.04, "magnetic_order": "none"}, "measured": ["Measured at an unlisted temperature: a = 3.516 Å and c = 37.840 Å (Sabrowsky, Zeitschrift für anorganische und allgemeine Chemie 381, 266, 1971; COD 1528007). The relaxed volume is 0.5% smaller. In the measured cell, the relaxed fractional coordinates put every atom within 0.04 Å of its measured place."], "notes_on_the_results": {"notes": ["Relaxed Tl₂O: space group R-3m, 6 atoms in the primitive cell, 22.39 Å³ per atom, 10.50 g/cm³", "Neighbours: Tl1 has 3 O at 2.50 Å [TlO₃ trigonal pyramid]. Tl2 has 3 O at 2.51 Å [TlO₃ trigonal pyramid]. O has 6 Tl (3 at 2.50 and 3 at 2.51 Å) [OTl₆ octahedron]. The shortest Tl–Tl distance is 3.48 Å.", "The strongest bonds, judged by their lengths, form layers, and the shortest contact between those is Tl–Tl at 3.95 Å.", "Formation energy: −0.494 eV per atom, from hcp Tl (space group P6_3/mmc) and O₂ molecules.", "Magnetism: no moments.", "r²SCAN had relaxed the crystal to 23.82 Å³ per atom.", "Band gap (HSEsol): 0.92 eV, indirect, from a point near k = (0.05, 0.42, 0.95) to the zone-boundary point k = (0.5, 0, 0.5). At their nearest, the two edges' k-points lie 0.28 Å⁻¹ apart. The least direct gap is 1.04 eV, at a point near k = (0, 0.46, 0.54). Spin–orbit coupling, which is left out, may narrow or close this gap. In our tests on 202 insulators with thallium, pooled over methods from PBE and r²SCAN to hybrids and G₀W₀, it took 0.15 eV off the gap in the median, and up to 1.0. On this structure r²SCAN's gap is 0.81 eV, and its least direct gap is 0.92 eV. Here k is in the reciprocal axes of the conventional cell."]}, "run_times": {"this_calculation": ["r²SCAN single point, 5 runs (6 atoms): from 4 s (49 k-points) to 9 s (100 k-points, spin-polarised) on 4 vCPUs (AMD EPYC), summing to 33 s.", "r²SCAN relaxation, 4 runs (6 atoms): from 7 s (49 k-points, 6 steps) to 22 s (128 k-points, 6 steps) on 4 vCPUs (AMD EPYC), summing to 58 s.", "HSEsol relaxation (6 atoms, 49 k-points, 6 steps): 2.8 min on 16 vCPUs (Intel Xeon).", "HSEsol single point (6 atoms, 49 k-points): 20 s on 16 vCPUs (Intel Xeon).", "r²SCAN single point with band energies, 4 runs (6 atoms, 196 k-points): from 6 s (bands at 26 k-points) to 11 s (bands at 112 k-points) on 4 vCPUs (AMD EPYC), summing to 31 s.", "HSEsol single point with band energies (6 atoms, 128 k-points, bands at 4 k-points): 58 s on 16 vCPUs (Intel Xeon).", "Together these used 73 vCPU-minutes."]}}